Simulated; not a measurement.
{"case": "Sb in place of Ge or Si at the interface of Ge on Si(001)", "method": "The results below are calculated by density functional theory, and not measured. Each follows the name of its functional. The learned potential PET-MAD relaxed 135 starting structures. From its lowest and displacements of the best, r²SCAN in our DFT code (PAW, 500 eV, Gaussian smearing of 0.1 eV) relaxed 20 to 0.02 eV/Å on a shifted 3×3 k-mesh, and gave the listed sites' values on 7×7. The cell keeps the clean superlattice's size. HSE06, also in our DFT code, ran on the whole cell at r²SCAN's structures. Its value is its difference from r²SCAN on 3×3, added to r²SCAN's. Taking that on 2×2 instead moves the energies and shifts that are given by up to 0.01 eV. Band edges are the bulk crystal's in the same functional, placed in the cell by the potential at its atoms. For the lower density, only each region's lowest site, and any undistorted rival of a distorted one, were relaxed again by r²SCAN in a wider cell, with spin where they had it and values on 4×4. The meshes leave a change of under about 0.03 eV between the densities unresolved. A site has spin only where a moment is given. Nothing has spin–orbit coupling.", "check_against_measurements": "Eight partition energies, of B, P and As between Si or Ge and SiGe and of Be and Zn at junctions on GaAs and InP, were compared with values worked out from measured concentrations, after scaling to the measured alloy where that differed. r²SCAN had the preferred side right in all eight and missed them by 0.05 eV (root mean square), and HSE06 by 0.07 eV, against 0.12 eV for guessing no preference. Arsenic was tested only against Ge, and the values on Si are means over two ordered alloys, of which that with 25% Ge gave P no preference. No measurement tested the segregation energies to the interface itself, the shifts, the offsets, any interstitial, any other dopant or host, or any other sort of junction.", "numerical_checks": "In 13 cases at such junctions, r²SCAN single points in VASP came within 0.02 eV of our DFT code's for one segregation energy each and any shift, and a finer k-mesh moved those by up to 0.02 eV. A longer search found no lower site for that energy. In eight more, with Li, Na, Cu, Br, Tl, Pb, Sc and Cd, r²SCAN in VASP came within 0.03 eV.", "limits": "This is one ordered interface at 0 K, with one dopant atom in each cell. It has no steps, dislocations, vacancies, clusters or second phases, which can dominate a real sample, and nothing tests whether so much of the dopant would dissolve.", "interface": "Calculated figures here are r²SCAN's, unless another method is named. The cell is a coherent (001) superlattice of 27 Å of Si and 29 Å of Ge, in the diamond structure, at r²SCAN's lattice constant of Si (a = 5.444 Å). The Ge is compressed by 4.1% in the plane. In r²SCAN the clean cell has a gap of only 0.17 eV on a k-mesh through Γ, so a small shift of the bands can move charge between the layers. The atoms and the period were relaxed in r²SCAN from the ideal lattice's sites. No intermixed or stepped interface was tried, and there are no dislocations.", "definitions": "The segregation energy is that of the cell with Sb on the lowest site found at the interface, less that with it on the lowest found in one side's interior, both in place of Ge or Si. It is negative where the dopant prefers the interface, which reaches from about 3.6 Å under the boundary to 2.9 Å over it. The boundary is the height at which Si, below, meets Ge. The energies in sites count from that lowest site at the interface. Every cell is neutral and has one dopant, so in an interior too the dopants form a sheet. Its carriers can pass to the other side, 1 to 2 nm away, so that reference isn't a bulk crystal's at a set Fermi level. The shift is the rise that the dopant gives to the bands of Ge against those of Si, from the electrostatic potential at each side's deep atoms, followed along its slope to the boundary. Only one of the cell's two interfaces is doped. An offset is the edge of Ge less that of Si. Sb was also tried as an interstitial, with DFT only where the potential put that near the lowest. Sites that replace different atoms are compared at the chemical potentials that the crystals Si and Ge set.", "dopant_density_in_1e14_per_cm2": 1.69, "segregation_energy_eV": {"from the interior of Si": {"r2SCAN": 0.04, "HSE06": 0.03}, "from the interior of Ge": {"r2SCAN": -0.16, "HSE06": -0.15}}, "band_offset_shift_eV": {"r2SCAN": null, "HSE06": null}, "lowest_site_at_the_interface": {"relaxed_in": "r2SCAN", "place": "the third atomic layer of Si", "sort": "in place of Si", "height_over_the_boundary_A": -3.4, "neighbours": "4 Si at 2.57 Å", "replaces_atom": 69}, "partition_energy_eV": {"inside Ge less inside Si": {"r2SCAN": 0.2, "HSE06": 0.18}}, "band_offsets_eV": {"r2SCAN": {"clean": {"valence": 0.81, "conduction": 0.32}}, "HSE06": {"clean": {"valence": 0.87, "conduction": 0.27}}}, "at_a_lower_density_in_r2SCAN": {"dopant_density_in_1e14_per_cm2": 0.84, "segregation_energy_eV": {"from the interior of Si": 0.04, "from the interior of Ge": -0.13}, "band_offset_shift_eV": null, "neighbours_at_the_interface": "4 Si at 2.57 Å"}, "sites": [{"relaxed_in": "r2SCAN", "place": "the interior of Si", "sort": "in place of Si", "height_over_the_boundary_A": -14.3, "neighbours": "4 Si at 2.56 Å", "replaces_atom": 37, "counts_as_the_interface": false, "energy_eV": {"r2SCAN": -0.04, "HSE06": -0.03}}, {"relaxed_in": "r2SCAN", "place": "the sixth atomic layer of Si", "sort": "in place of Si", "height_over_the_boundary_A": -7.5, "neighbours": "4 Si at 2.56 Å", "replaces_atom": 57, "counts_as_the_interface": false, "energy_eV": {"r2SCAN": -0.02}}, {"relaxed_in": "r2SCAN", "place": "the third atomic layer of Si", "sort": "in place of Si", "height_over_the_boundary_A": -3.4, "neighbours": "4 Si at 2.57 Å", "replaces_atom": 69, "counts_as_the_interface": true, "energy_eV": {"r2SCAN": 0.0, "HSE06": 0.0}, "band_offset_shift_eV": {"r2SCAN": null, "HSE06": null}}, {"relaxed_in": "r2SCAN", "place": "the second atomic layer of Si", "sort": "in place of Si", "height_over_the_boundary_A": -2.0, "neighbours": "4 Si at 2.56 to 2.57 Å", "replaces_atom": 73, "counts_as_the_interface": true, "energy_eV": {"r2SCAN": 0.05}, "band_offset_shift_eV": {"r2SCAN": null}}, {"relaxed_in": "r2SCAN", "place": "the first atomic layer of Si", "sort": "in place of Si", "height_over_the_boundary_A": -0.7, "neighbours": "2 Si at 2.56 Å and 2 Ge at 2.60 Å", "replaces_atom": 77, "counts_as_the_interface": true, "energy_eV": {"r2SCAN": 0.04, "HSE06": 0.03}, "band_offset_shift_eV": {"r2SCAN": null, "HSE06": null}}, {"relaxed_in": "r2SCAN", "place": "the second atomic layer of Ge", "sort": "in place of Ge", "height_over_the_boundary_A": 2.2, "neighbours": "4 Ge at 2.59 to 2.60 Å", "replaces_atom": 85, "counts_as_the_interface": true, "energy_eV": {"r2SCAN": 0.08}, "band_offset_shift_eV": {"r2SCAN": null}}, {"relaxed_in": "r2SCAN", "place": "the interior of Ge", "sort": "in place of Ge", "height_over_the_boundary_A": 13.8, "neighbours": "4 Ge at 2.59 to 2.60 Å", "replaces_atom": 117, "counts_as_the_interface": false, "energy_eV": {"r2SCAN": 0.16, "HSE06": 0.15}}], "change_in_an_electrons_potential_energy": {"about": "In r²SCAN, with the dopant on that lowest site: the median over the other atoms in slices of 4 Å, against the deep atoms of Si.", "height_over_the_boundary_A": [-26, -22, -18, -14, -10, -6, -2, 2, 7, 10, 14, 18, 22, 25, 28], "eV": [0.01, 0.03, 0.04, 0.03, -0.02, -0.23, -0.33, -0.22, -0.15, -0.12, -0.1, -0.07, -0.05, -0.03, -0.01]}, "why_null": ["For r²SCAN's shift, HSE06's shift, the lower density's shift and a shift in sites: the doped cell has a partly filled band or bent bands, so that the shift depends on where it's read."], "structures": {"about": "Cartesian positions in Å, both relaxed in r²SCAN. The doped one has the lowest site at the interface, and began from PET-MAD's relaxed structure. Atoms count from 1.", "cell": [[7.6995, 0.0, 0.0], [0.0, 7.6995, 0.0], [0.0, 0.0, 56.3538]], "boundary_z": 27.24, "clean": ["Si -0.001 0.001 0.698", "Si -0.001 3.850 0.698", "Si 3.849 0.000 0.698", "Si 3.849 3.850 0.699", "Si 1.924 0.000 2.054", "Si 1.924 3.850 2.054", "Si 5.774 0.000 2.054", "Si 5.774 3.850 2.054", "Si 1.924 1.925 3.415", "Si 1.924 5.775 3.416", "Si 5.774 1.925 3.415", "Si 5.774 5.775 3.416", "Si -0.001 1.925 4.776", "Si -0.001 5.775 4.776", "Si 3.849 1.925 4.776", "Si 3.849 5.775 4.776", "Si -0.001 0.000 6.136", "Si -0.001 3.850 6.136", "Si 3.849 0.000 6.137", "Si 3.849 3.850 6.136", "Si 1.924 0.000 7.497", "Si 1.924 3.850 7.497", "Si 5.774 0.001 7.497", "Si 5.774 3.850 7.497", "Si 1.924 1.925 8.858", "Si 1.924 5.775 8.857", "Si 5.774 1.926 8.857", "Si 5.774 5.775 8.857", "Si -0.001 1.925 10.218", "Si -0.001 5.775 10.218", "Si 3.849 1.925 10.218", "Si 3.849 5.775 10.218", "Si -0.001 0.000 11.578", "Si -0.001 3.850 11.578", "Si 3.849 0.000 11.578", "Si 3.849 3.850 11.578", "Si 1.924 0.000 12.939", "Si 1.924 3.850 12.939", "Si 5.774 0.000 12.939", "Si 5.774 3.850 12.939", "Si 1.924 1.925 14.299", "Si 1.924 5.775 14.299", "Si 5.774 1.925 14.299", "Si 5.774 5.775 14.299", "Si -0.001 1.925 15.660", "Si -0.001 5.774 15.660", "Si 3.849 1.925 15.660", "Si 3.849 5.775 15.660", "Si -0.001 0.000 17.020", "Si -0.001 3.850 17.020", "Si 3.849 0.000 17.020", "Si 3.849 3.850 17.020", "Si 1.924 0.000 18.381", "Si 1.924 3.850 18.381", "Si 5.774 0.000 18.381", "Si 5.774 3.850 18.381", "Si 1.925 1.925 19.741", "Si 1.924 5.775 19.741", "Si 5.774 1.925 19.741", "Si 5.774 5.775 19.741", "Si 0.000 1.924 21.102", "Si -0.001 5.774 21.102", "Si 3.850 1.924 21.102", "Si 3.849 5.774 21.101", "Si -0.001 -0.001 22.462", "Si -0.001 3.849 22.462", "Si 3.849 -0.001 22.462", "Si 3.849 3.849 22.462", "Si 1.924 -0.001 23.822", "Si 1.924 3.849 23.823", "Si 5.773 0.000 23.822", "Si 5.774 3.849 23.823", "Si 1.924 1.924 25.184", "Si 1.925 5.774 25.184", "Si 5.774 1.924 25.184", "Si 5.774 5.774 25.184", "Si -0.001 1.924 26.540", "Si 0.000 5.774 26.540", "Si 3.849 1.924 26.540", "Si 3.849 5.774 26.540", "Ge -0.002 -0.001 27.943", "Ge -0.001 3.849 27.943", "Ge 3.848 -0.001 27.943", "Ge 3.849 3.849 27.943", "Ge 1.923 0.000 29.405", "Ge 1.924 3.849 29.405", "Ge 5.773 -0.001 29.405", "Ge 5.774 3.850 29.404", "Ge 1.925 1.925 30.861", "Ge 1.925 5.774 30.861", "Ge 5.775 1.925 30.861", "Ge 5.775 5.774 30.861", "Ge 0.000 1.925 32.319", "Ge 0.000 5.775 32.319", "Ge 3.850 1.925 32.318", "Ge 3.850 5.774 32.319", "Ge -0.001 0.000 33.777", "Ge -0.001 3.850 33.777", "Ge 3.849 0.000 33.776", "Ge 3.848 3.849 33.777", "Ge 1.924 0.001 35.235", "Ge 1.924 3.850 35.235", "Ge 5.774 0.000 35.235", "Ge 5.774 3.850 35.235", "Ge 1.925 1.925 36.694", "Ge 1.924 5.775 36.692", "Ge 5.775 1.925 36.693", "Ge 5.774 5.775 36.693", "Ge 0.000 1.924 38.151", "Ge -0.001 5.775 38.151", "Ge 3.850 1.926 38.151", "Ge 3.849 5.775 38.151", "Ge 0.000 0.000 39.610", "Ge -0.001 3.850 39.609", "Ge 3.849 0.001 39.609", "Ge 3.849 3.851 39.609", "Ge 1.925 0.001 41.067", "Ge 1.924 3.851 41.067", "Ge 5.774 0.000 41.067", "Ge 5.774 3.850 41.067", "Ge 1.924 1.926 42.525", "Ge 1.924 5.775 42.525", "Ge 5.774 1.925 42.525", "Ge 5.774 5.774 42.526", "Ge -0.001 1.926 43.983", "Ge -0.001 5.775 43.983", "Ge 3.849 1.925 43.983", "Ge 3.849 5.775 43.983", "Ge 0.000 0.001 45.441", "Ge 0.000 3.850 45.441", "Ge 3.850 0.000 45.441", "Ge 3.850 3.850 45.442", "Ge 1.925 0.000 46.899", "Ge 1.925 3.849 46.899", "Ge 5.775 0.001 46.899", "Ge 5.775 3.851 46.900", "Ge 1.924 1.925 48.357", "Ge 1.924 5.774 48.357", "Ge 5.773 1.926 48.357", "Ge 5.774 5.776 48.357", "Ge -0.001 1.925 49.815", "Ge 0.000 5.775 49.816", "Ge 3.849 1.925 49.816", "Ge 3.849 5.775 49.815", "Ge 0.000 0.001 51.274", "Ge 0.000 3.850 51.273", "Ge 3.850 0.000 51.273", "Ge 3.850 3.851 51.273", "Ge 1.925 0.001 52.732", "Ge 1.925 3.850 52.731", "Ge 5.775 0.000 52.731", "Ge 5.775 3.850 52.731", "Ge 1.924 1.926 54.187", "Ge 1.924 5.775 54.187", "Ge 5.774 1.925 54.187", "Ge 5.774 5.775 54.187", "Ge -0.001 1.925 55.649", "Ge -0.001 5.775 55.649", "Ge 3.849 1.925 55.649", "Ge 3.849 5.775 55.649"], "doped": ["Si 0.004 0.007 0.694", "Si 0.004 3.856 0.694", "Si 3.854 0.007 0.694", "Si 3.854 3.857 0.694", "Si 1.929 0.007 2.045", "Si 1.929 3.856 2.046", "Si 5.779 0.007 2.046", "Si 5.779 3.856 2.046", "Si 1.929 1.931 3.403", "Si 1.929 5.781 3.403", "Si 5.779 1.931 3.404", "Si 5.779 5.781 3.404", "Si 0.004 1.931 4.760", "Si 0.004 5.781 4.760", "Si 3.854 1.931 4.760", "Si 3.854 5.781 4.760", "Si 0.004 0.006 6.116", "Si 0.005 3.856 6.116", "Si 3.854 0.006 6.116", "Si 3.854 3.856 6.116", "Si 1.929 0.006 7.473", "Si 1.929 3.856 7.473", "Si 5.779 0.007 7.472", "Si 5.779 3.856 7.471", "Si 1.929 1.932 8.829", "Si 1.929 5.781 8.829", "Si 5.779 1.932 8.828", "Si 5.779 5.780 8.828", "Si 0.003 1.932 10.185", "Si 0.003 5.780 10.185", "Si 3.855 1.932 10.185", "Si 3.855 5.780 10.185", "Si 0.002 0.006 11.539", "Si 0.003 3.856 11.543", "Si 3.856 0.006 11.539", "Si 3.855 3.856 11.543", "Si 1.929 0.006 12.890", "Si 1.929 3.856 12.898", "Si 5.779 0.006 12.899", "Si 5.779 3.856 12.902", "Si 1.929 1.927 14.250", "Si 1.929 5.785 14.250", "Si 5.779 1.930 14.258", "Si 5.779 5.782 14.258", "Si 0.008 1.927 15.610", "Si 0.009 5.785 15.610", "Si 3.850 1.927 15.610", "Si 3.850 5.785 15.610", "Si 0.006 0.006 16.974", "Si 0.015 3.856 16.957", "Si 3.852 0.006 16.974", "Si 3.844 3.856 16.957", "Si 1.929 0.006 18.337", "Si 1.929 3.856 18.331", "Si 5.779 0.006 18.331", "Si 5.779 3.856 18.288", "Si 1.929 1.933 19.697", "Si 1.929 5.779 19.697", "Si 5.779 1.952 19.664", "Si 5.779 5.760 19.665", "Si -0.010 1.965 21.037", "Si -0.010 5.747 21.037", "Si 3.869 1.965 21.037", "Si 3.868 5.747 21.037", "Si -0.149 0.006 22.315", "Si -0.007 3.856 22.445", "Si 4.007 0.006 22.316", "Si 3.864 3.856 22.445", "Sb 1.929 0.007 23.821", "Si 1.929 3.856 23.797", "Si 5.779 0.006 23.841", "Si 5.779 3.856 23.819", "Si 1.929 2.086 25.324", "Si 1.929 5.626 25.323", "Si 5.779 1.942 25.193", "Si 5.779 5.770 25.193", "Si -0.030 1.947 26.596", "Si -0.030 5.765 26.596", "Si 3.889 1.947 26.596", "Si 3.888 5.765 26.596", "Ge 0.003 0.006 27.980", "Ge -0.020 3.856 28.016", "Ge 3.854 0.006 27.979", "Ge 3.879 3.857 28.016", "Ge 1.929 0.006 29.444", "Ge 1.929 3.856 29.449", "Ge 5.778 0.005 29.448", "Ge 5.779 3.856 29.501", "Ge 1.930 1.930 30.903", "Ge 1.930 5.782 30.902", "Ge 5.778 1.917 30.922", "Ge 5.779 5.794 30.924", "Ge 0.009 1.925 32.365", "Ge 0.010 5.787 32.367", "Ge 3.849 1.926 32.367", "Ge 3.849 5.786 32.367", "Ge 0.010 0.007 33.828", "Ge 0.005 3.856 33.816", "Ge 3.849 0.006 33.828", "Ge 3.853 3.856 33.817", "Ge 1.929 0.006 35.287", "Ge 1.929 3.856 35.274", "Ge 5.779 0.006 35.276", "Ge 5.779 3.856 35.272", "Ge 1.930 1.935 36.735", "Ge 1.929 5.777 36.734", "Ge 5.779 1.932 36.730", "Ge 5.780 5.780 36.730", "Ge 0.003 1.933 38.188", "Ge 0.003 5.779 38.188", "Ge 3.856 1.932 38.188", "Ge 3.855 5.779 38.187", "Ge 0.004 0.006 39.642", "Ge 0.003 3.856 39.645", "Ge 3.854 0.006 39.641", "Ge 3.856 3.856 39.644", "Ge 1.929 0.006 41.097", "Ge 1.930 3.856 41.098", "Ge 5.779 0.006 41.097", "Ge 5.779 3.856 41.100", "Ge 1.929 1.931 42.553", "Ge 1.929 5.781 42.553", "Ge 5.779 1.930 42.554", "Ge 5.779 5.782 42.554", "Ge 0.005 1.931 44.008", "Ge 0.005 5.781 44.008", "Ge 3.854 1.931 44.008", "Ge 3.854 5.782 44.008", "Ge 0.005 0.006 45.464", "Ge 0.004 3.856 45.463", "Ge 3.854 0.007 45.464", "Ge 3.854 3.856 45.463", "Ge 1.929 0.007 46.919", "Ge 1.929 3.856 46.918", "Ge 5.779 0.006 46.919", "Ge 5.779 3.856 46.918", "Ge 1.929 1.932 48.374", "Ge 1.929 5.781 48.373", "Ge 5.779 1.931 48.373", "Ge 5.779 5.781 48.373", "Ge 0.004 1.932 49.828", "Ge 0.004 5.781 49.828", "Ge 3.854 1.932 49.828", "Ge 3.854 5.781 49.828", "Ge 0.004 0.007 51.283", "Ge 0.004 3.857 51.283", "Ge 3.854 0.007 51.283", "Ge 3.854 3.856 51.283", "Ge 1.929 0.007 52.738", "Ge 1.929 3.857 52.738", "Ge 5.779 0.007 52.737", "Ge 5.779 3.856 52.738", "Ge 1.929 1.932 54.190", "Ge 1.929 5.781 54.190", "Ge 5.779 1.932 54.190", "Ge 5.779 5.781 54.190", "Ge 0.004 1.932 55.648", "Ge 0.004 5.781 55.648", "Ge 3.854 1.932 55.649", "Ge 3.854 5.781 55.649"]}, "run_times": ["r²SCAN relaxation in our DFT code, 21 runs (160 atoms): 106 to 388 s each on 16 vCPUs (AMD EPYC, Intel Xeon).", "search of the dopant's sites with the learned potential PET-MAD (160 atoms): 267 s on 16 vCPUs (Intel Xeon).", "r²SCAN single point in our DFT code, 19 runs (2 to 160 atoms): 4 to 321 s each on 16 vCPUs (AMD EPYC).", "r²SCAN single point in our DFT code, 12 runs (160 to 320 atoms): 180 to 429 s each on 32 vCPUs (AMD EPYC).", "HSE06 single point in our DFT code, 10 runs (160 atoms): 95 to 594 s each on 32 vCPUs (AMD EPYC).", "HSE06 single point in our DFT code, 2 runs (2 atoms): 7 to 8 s each on 16 vCPUs (AMD EPYC).", "r²SCAN relaxation in our DFT code, 4 runs (320 atoms): 99 to 345 s each on 32 vCPUs (AMD EPYC).", "r²SCAN band edges of a bulk crystal in our DFT code, 4 runs (2 atoms): 4 to 6 s each on 16 vCPUs (AMD EPYC).", "HSE06 band edges of a bulk crystal in our DFT code, 2 runs (2 atoms): 6 to 8 s each on 16 vCPUs (AMD EPYC)."]}